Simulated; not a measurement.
{"formula": "Ba3P6O6N8", "space_group": "P-3", "property": "point defect", "of": {"defect": "S on N's site", "site": ["N", "6g", 0.0229, 0.3283, 0.4019]}, "method": {"name": "HSE06 supercell at one k-point, with the atoms held where r²SCAN left them after a search in PBEsol, and corrected for its size", "program": "VASP 6.6.1, with our DFT code for the band gap and the permittivities, and pydefect 0.10.1 for the correction"}, "notes": ["The remaining notes are on the crystal's structure and ground state.", "The gap in r²SCAN is typically 20 to 30% too narrow, by our tests."], "caution": "Some of these results are doubtful; see the notes after them.", "values": {"host_band_gap_eV": 6.03, "stable_charges": [1, -1, -2, -3], "transition_levels": [{"charges": "+1/-1", "above_valence_band_eV": 3.61, "below_conduction_band_eV": 2.42}, {"charges": "-1/-2", "above_valence_band_eV": 4.15, "below_conduction_band_eV": 1.87}, {"charges": "-2/-3", "above_valence_band_eV": 4.66, "below_conduction_band_eV": 1.37}]}, "structure": {"cell": {"a": 7.419, "c": 6.333}, "sites": [["Ba", "1a", 0, 0, 0], ["Ba", "2d", "1/3", "2/3", 0.1146], ["P", "6g", 0.1763, 0.4002, 0.6027], ["O", "6g", 0.0772, 0.3679, 0.8211], ["N", "2d", "1/3", "2/3", 0.5724], ["N", "6g", 0.0229, 0.3283, 0.4019]], "relaxed_in": "r²SCAN", "starting_structure": "a measured one from the Crystallography Open Database"}, "ground_state": {"method": "r²SCAN", "program": "our DFT code", "energy_above_hull_meV_per_atom": 0, "magnetic_order": "none"}, "notes_on_the_results": {"notes": ["Charges from +1 to −3 were calculated, in a supercell of 69 atoms whose images lie 9.8 Å apart. There, at one mean-value k-point, away from Γ, VASP relaxed 23 defect structures with PBEsol, and then, with r²SCAN, the best at each charge that the defect held. A relaxation stops, often at its first step in the second functional, once it is predicted to gain under 4 meV more in the first or 8 meV in the second, and that gain is counted. One that runs out of steps may have up to 50 meV left. The size correction (after Kumagai and Oba) uses a static permittivity of 9.9 to 11.0 by axis. Of two sites it is on the one that is lowest at a charge of +1, by 1.39 eV in PBEsol. Its other charges were started only there, and on another site its levels may differ.", "VASP then ran HSE06 on five of the defect's structures and on the perfect cell, with the atoms held. Those are the states that were stable in r²SCAN or might become so, and the hybrid hasn't tested any other charge. The valence-band top is the perfect cell's highest level, moved by r²SCAN's step from its k-point to the true top, and the gap of 6.0 eV is HSE06's by our DFT code.", "As the Fermi level rises through the gap, the defect's charge goes from +1 to −1, then −2, then −3. (+1/−1) lies 3.61 eV above the valence-band top and 2.42 eV below the conduction-band bottom. It takes more than one electron at once (negative U), and there the charge 0 lies 0.20 eV higher. (−1/−2) lies 4.15 eV above the valence-band top and 1.87 eV below the conduction-band bottom. (−2/−3) lies 4.66 eV above the valence-band top and 1.37 eV below the conduction-band bottom.", "Counting from the valence-band top, the study from r²SCAN's energies, in the same gap, has (+1/−1) at 3.62 eV; (−1/−2) at 4.00 eV; (−2/−3) at 4.80 eV.", "At a charge of +1, it has 2 P at 2.04 to 2.07 Å, where N had 2 P at 1.60 Å, and lies 0.5 Å off the site. At a charge of −1, it has 2 P at 1.96 to 2.64 Å and 1 Ba at 2.87 Å, where N had 2 P at 1.60 Å, and lies 1.0 Å off the site. At a charge of −2, with one unpaired electron and 52% of the atoms' spin on one P, it has 1 P at 1.94 Å, where N had 2 P at 1.60 Å (of which 1 P is now 2.59 Å away), and lies 0.6 Å off the site, and one P atom has moved 1.4 Å off its site. At a charge of −3, it has 4 P at 2.17 to 2.79 Å, 1 N at 2.58 Å and 1 Ba at 2.83 Å, where N had 2 P at 1.60 Å, and lies 2.2 Å off the site.", "At a charge of −3 it has moved so far that it is really an interstitial beside a vacancy. Only the nearest neighbours are listed, so longer bonds may be left out.", "In the study in r²SCAN, the last electron at a charge of −3 is bound hardly more deeply, if at all, than one that traps itself in the perfect crystal, which gains 1.42 eV with its self-interaction avoided. So it may belong or pass to the host, and that charge may not be stable. HSE06 often makes so wide a gap too narrow, by a few tenths of an eV or, in the widest, by over 2 eV, so levels may lie further from one edge or both than is given, and one just inside the true gap may be missed."], "on_the_method": {"known_error": "Twenty donors' levels were 0.13 eV from measured ones on average, but the eight deeper than 0.1 eV were 0.3 off and the worst 1.2."}}, "run_times": {"this_property": ["Our DFT code, r²SCAN single point (23 atoms, 36 k-points): 11 s on 4 vCPUs (AMD EPYC).", "Our DFT code, HSE06 single point with band energies (23 atoms, 18 k-points, bands at 2 k-points): 61 s on 16 vCPUs (AMD EPYC).", "Our DFT code, r²SCAN single point with band energies (23 atoms, 80 k-points, bands at 4 k-points): 15 s on 4 vCPUs (AMD EPYC).", "Our DFT code, r²SCAN DFPT Γ-point phonons, permittivity and Born charges with their ground state (23 atoms, 36 k-points, further k-points of its own for the field's response): 33 s on 16 vCPUs (AMD EPYC).", "pydefect, finite-size charge corrections, 28 runs: 1 to 3 s each on 4 vCPUs (AMD EPYC), summing to 76 s.", "Its runs, timed or not, include those on the perfect crystal, and the semilocal search for the defect's structures."]}}